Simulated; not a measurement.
{"formula": "YSbO2S", "space_group": "P2_1/m", "property": "spin–orbit splittings at the band edges", "method": {"name": "r²SCAN with spin–orbit coupling", "program": "dft", "known_error": "In our tests on 11 semiconductors with no atom heavier than tellurium, r²SCAN's split-off energies were typically 5% under the measured ones (in Carrier and Wei, arXiv:cond-mat/0403409), while its gaps are usually too narrow, and its spin splittings have had only one test against measurement (Sakano et al., arXiv:1205.3005)."}, "notes": ["The bands, and so the gap, were made self-consistent with spin–orbit coupling, with no atom moved.", "The crystal has an inversion, which with time reversal keeps every level twofold, so no band's spins are split.", "Coordinates of k are in the reciprocal axes of the conventional cell.", "The remaining notes are on the crystal's structure and ground state.", "The gap in r²SCAN is typically 20 to 30% too narrow, by our tests."], "values": {"r²SCAN_gap_without_the_coupling_eV": 2.29, "r²SCAN_gap_with_the_coupling_eV": 2.27, "valence_top_at": "zone-boundary point k = (0, 0, 0.5)", "conduction_bottom_at": "near k = (0.5, 0.39, −0.5)", "valence_spin_splitting_meV": 0, "valence_spin_splitting_coefficient_α_eV_Å": 0, "conduction_spin_splitting_meV": 0, "conduction_spin_splitting_coefficient_α_eV_Å": 0}, "structure": {"cell": {"a": 6.267, "b": 3.899, "c": 7.572, "beta": 105.17}, "sites": [["Y", "2e", 0.2056, 0.25, 0.4314], ["Sb", "2e", 0.1805, 0.25, 0.9067], ["O", "2e", 0.9865, 0.25, 0.6451], ["O", "2e", 0.9877, 0.25, 0.1068], ["S", "2e", 0.5721, 0.25, 0.3129]], "relaxed_in": "r²SCAN", "starting_structure": "a calculated one from the Alexandria database"}, "ground_state": {"method": "r²SCAN", "program": "dft", "energy_above_hull_meV_per_atom": 85, "magnetic_order": "none"}, "notes_on_the_results": {"notes": ["Without the coupling, neither edge is a threefold level that lies clear of the other bands, so no split-off energy is given."]}, "run_times": {"this_property": ["r²SCAN+SOC single point with band energies (10 atoms, 50 k-points, with a search for the band edges over many further k-points): 13 s on 16 vCPUs (AMD EPYC)."]}}